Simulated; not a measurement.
{"material": "CdPd3O4", "space_group": "Pm-3n (223)", "method": "Plane-wave PAW DFT in our DFT code, on a perfect, fully ordered crystal, which may really be disordered, or stable only at another pressure or temperature. The main method, r²SCAN, relaxed it at 0 K within its space group, and searched its primitive cell for a lower electronic or magnetic state. Its Fermi surface is in r²SCAN, PBEsol, LAK (the meta-GGA of Lebeda, Aschebrock and Kümmel), HSE06 and r²SCAN with spin–orbit coupling, all from that structure and any moments, with no further search. Spin–orbit coupling is left out unless it's named. The interpolated bands were cut into sheets at a row of energies, for a thermal mean at 295 K, and Chambers's formula was summed over the electrons' semiclassical orbits on them, without magnetic breakdown. Except in any section on phonons, the scattering isn't calculated. Every state is assumed to have either the same mean free path λ or the same relaxation time, whose size then cancels from the weak-field Hall coefficient. In PBEsol the sheets are the program's coarser ones, since the run with the usual ones failed. The Hall tensors for assumed scattering in r²SCAN, PBEsol, LAK and r²SCAN with spin–orbit coupling, at 295 K, and any bands' parts of them, come instead from further runs, in which our own code summed the weak-field limit of Chambers's formula over the sheets' triangles, with no orbits. Those sheets were cut at the usual accuracy. In r²SCAN that sum took a denser row of energies, since its terms change sharply with energy.", "definitions": "The Hall tensor R is that of E = (R B) × J, and is negative for electrons. Its mean is a third of its trace. The Hall density is 1/|eR|, from that mean, and counts the carriers only for a single round pocket. ρλ is the resistivity times an equal path, and its mean is that of the mean conductivity. The Hall mobility is the size of the mean R over the mean resistivity, so in an anisotropic metal it mixes directions. It's left out where the anisotropy is extreme, or puts it above the mobility for every choice of axes. The ballistic conductance is per area of the named plane. x lies along a, y in the plane of a and b, and z at right angles to both.", "tests": "Our tests, as shares of a Hall tensor's largest component (or of 0.5e-10 m³/C, if that is more), for assumed scattering: in the main method, finer meshes and sheets moved about 4,000 metals' tensors at 0 K by a median 0.3%, about one in 100 by over 10%, and the worst by 56%. Our own sum over the triangles stands in for the orbits where the usual sheets failed, where ρλ differs over tenfold between directions, or where the tensors at 0 and 295 K lie very far apart. In PBEsol, VASP with BoltzTraP2 repeated 131 cells of up to 8 atoms within a median 2.5% for equal paths and 5% for equal times, though a tenth were over about 20% off, and the worst 73%. The finer settings moved the mean transverse magnetoresistance at 100 T nm by a median 0.3% of itself and up to 20%, where it's over 0.001%. HSE06's k-mesh is twice as coarse as the others', and neither it nor the phonons' meshes were tested.", "lab_check": "Our Hall coefficients missed their lab check, which was fixed beforehand for equal paths. In 15 nonmagnetic compounds at room temperature, two of them silicides and none an aluminide, the main method's differed from the measured ones by a median 59%, with one sign wrong, and 5 of 14 elements' signs were wrong too. For equal times the compounds' differed by 57%, with no sign wrong. With the phonons' own scattering they differed by 39%, with no sign wrong, in the 14 that gave a value. Most of the measurements are of films or were read off figures, and three doubtful ones were left out. Other studies of three of our worst misses, which we looked for only afterwards, differ from those used by up to tenfold and lie nearer to ours, so these figures may overstate our errors up to twofold.", "series": ["Crystals in Pm-3n with 8 O, 6 Pd and 2 X in the primitive cell: Hall coefficients"], "doubts": ["Some of these results are doubtful; see the notes after them."], "with_the_phonons'_scattering": "Its phonons weren't calculated, so its stability is unchecked too.", "Hall_coefficient_at_295_K_for_assumed_scattering_1e-10_m3_C": {"r²SCAN": {"equal_mean_free_paths": -5.63, "equal_relaxation_times": 15.1}, "PBEsol": {"equal_mean_free_paths": -18.0, "equal_relaxation_times": 1.36}, "LAK": {"equal_mean_free_paths": 16.2, "equal_relaxation_times": 23.8}, "r²SCAN with spin–orbit coupling": {"equal_mean_free_paths": -17.6, "equal_relaxation_times": -23.4}}, "no_result": {"HSE06": "It has a gap, or at least no Fermi surface that could be resolved at 0 K."}, "its_mean_for_equal_paths": {"sign": "The methods disagree on its sign.", "range_across_methods_1e-10_m3_C": 34.2, "as_percent_of_their_mean_size": 240.0, "equal_times_give_the_opposite_sign_in": ["r²SCAN", "PBEsol"]}, "from_that_mean": {"LAK": {"sign": "as of holes", "Hall_density_1e22_per_cm3": 0.386, "Hall_density_per_atom": 0.046, "Hall_mobility_for_each_nm_of_path_cm2_V_s": 1.29}, "r²SCAN with spin–orbit coupling": {"sign": "as of electrons", "Hall_density_1e22_per_cm3": 0.354, "Hall_density_per_atom": 0.0422, "Hall_mobility_for_each_nm_of_path_cm2_V_s": 1.38}}, "by_band_in_r²SCAN_for_equal_paths": {"about": "The bands near the Fermi level, upwards in energy, but for those with next to no part. Two that a screw axis sticks together on a face of the zone count as one.", "bands": [{"percent_of_the_conductivity": 9.5, "part_of_the_mean_Hall_coefficient_1e-10_m3_C": 18.3}, {"percent_of_the_conductivity": 41.2, "part_of_the_mean_Hall_coefficient_1e-10_m3_C": 39.2}, {"percent_of_the_conductivity": 49.4, "part_of_the_mean_Hall_coefficient_1e-10_m3_C": -63.2}]}, "magnetoresistance": {"about": "The rise of the resistivity in a field, in % and to no finer than 0.001, for equal paths. It depends only on the field times the path. A mean is over fields and currents along x, y and z. These values have no lab check.", "transverse_mean": {"r²SCAN": {"100 T nm": 4.1, "1000 T nm": 140.0}, "PBEsol": {"100 T nm": 4.1, "1000 T nm": 140.0}, "LAK": {"100 T nm": 4.5, "1000 T nm": 140.0}, "r²SCAN with spin–orbit coupling": {"100 T nm": 4.3, "1000 T nm": 150.0}}, "longitudinal_mean": {"r²SCAN": {"100 T nm": 1.4, "1000 T nm": 20.0}, "PBEsol": {"100 T nm": 1.5, "1000 T nm": 24.0}, "LAK": {"100 T nm": 1.3, "1000 T nm": 16.0}, "r²SCAN with spin–orbit coupling": {"100 T nm": 1.2, "1000 T nm": 16.0}}}, "Fermi_surface": {"r²SCAN": {"rho_lambda_1e-16_ohm_m2": 101.0, "mean_speed_1e5_m_s": 2.04, "ballistic_conductance_1e15_S_m2": {"(001)": 0.0718, "(110)": 0.0745, "(111)": 0.0754}}, "PBEsol": {"rho_lambda_1e-16_ohm_m2": 79.1, "mean_speed_1e5_m_s": 2.11, "ballistic_conductance_1e15_S_m2": {"(001)": 0.0921, "(110)": 0.0949, "(111)": 0.0961}}, "LAK": {"rho_lambda_1e-16_ohm_m2": 126.0, "mean_speed_1e5_m_s": 1.93, "ballistic_conductance_1e15_S_m2": {"(001)": 0.0577, "(110)": 0.0599, "(111)": 0.0604}}, "r²SCAN with spin–orbit coupling": {"rho_lambda_1e-16_ohm_m2": 127.0, "mean_speed_1e5_m_s": 1.77, "ballistic_conductance_1e15_S_m2": {"(001)": 0.0583, "(110)": 0.0585, "(111)": 0.0592}}}, "at_0_K": {"Hall_coefficient_1e-10_m3_C": {"r²SCAN": {"equal_mean_free_paths": -92.1, "equal_relaxation_times": -37.1}, "PBEsol": {"equal_mean_free_paths": -66.2, "equal_relaxation_times": -30.6}, "LAK": {"equal_mean_free_paths": -138.0, "equal_relaxation_times": -59.9}, "HSE06": "It has a gap, or at least no Fermi surface that could be resolved at 0 K.", "r²SCAN with spin–orbit coupling": {"equal_mean_free_paths": -174.0, "equal_relaxation_times": -234.0}}, "largest_change_of_a_component_with_finer_meshes_and_sheets_in_r²SCAN": {"equal_mean_free_paths": {"1e-10_m3_C": 0.22, "percent_of_the_largest_component": 0.2}, "equal_relaxation_times": {"1e-10_m3_C": 0.1, "percent_of_the_largest_component": 0.3}}}, "copper_calculated_likewise": {"Hall_coefficient_at_295_K_1e-10_m3_C": {"with_the_phonons'_scattering": {"r²SCAN": -0.399, "PBEsol": -0.389, "RPBE": -0.477}, "equal_mean_free_paths": {"r²SCAN": -0.357, "PBEsol": -0.358, "LAK": -0.35, "HSE06": -0.375}, "equal_relaxation_times": {"r²SCAN": -0.452, "PBEsol": -0.453, "LAK": -0.444, "HSE06": -0.472}}, "transverse_magnetoresistance_at_100_T_nm_percent": {"r²SCAN": 0.027, "PBEsol": 0.027, "LAK": 0.027, "HSE06": 0.028}}, "structure_in_r²SCAN": {"conventional_cell": {"lengths_A": [5.7571, 5.7571, 5.7571], "angles_deg": [90.0, 90.0, 90.0]}, "primitive_vectors_A": [[5.7571, 0.0, 0.0], [0.0, 5.7571, 0.0], [0.0, 0.0, 5.7571]], "fractional_sites": [["Cd", 0.0, 0.0, 0.0], ["Cd", 0.5, 0.5, 0.5], ["Pd", 0.25, 0.0, 0.5], ["Pd", 0.75, 0.0, 0.5], ["Pd", 0.5, 0.25, 0.0], ["Pd", 0.5, 0.75, 0.0], ["Pd", 0.0, 0.5, 0.25], ["Pd", 0.0, 0.5, 0.75], ["O", 0.25, 0.25, 0.25], ["O", 0.75, 0.75, 0.25], ["O", 0.75, 0.25, 0.75], ["O", 0.25, 0.75, 0.75], ["O", 0.75, 0.75, 0.75], ["O", 0.25, 0.25, 0.75], ["O", 0.25, 0.75, 0.25], ["O", 0.75, 0.25, 0.25]]}, "notes_on_the_results": {"doubts": ["It has a gap, or nearly one, in HSE06, so it may be no metal. A hybrid's coarse mesh can open a false gap.", "The mean Hall coefficient's sign depends on the scattering: r²SCAN's for equal paths is the opposite of that for equal times, and so may be wrong.", "In r²SCAN its bands' parts of the mean Hall coefficient for equal paths nearly cancel, so unequal scattering could change even its sign.", "In LAK and r²SCAN with spin–orbit coupling the Hall tensor's terms change sharply with energy, which our row of energies may not resolve, so at 295 K it may be 10% off or more."]}, "run_times": ["r²SCAN relaxation of the crystal, with a search for lower electronic states, in our DFT code (16 atoms): 142 s on 32 vCPUs (AMD EPYC 9755).", "r²SCAN Fermi sheets at 295 K, with their orbits in a magnetic field, in our DFT code (16 atoms): 233 s on 16 vCPUs (Intel Xeon).", "r²SCAN Fermi sheets at 0 K, with their orbits in a magnetic field, in our DFT code, 2 runs (16 atoms): 15 to 51 s each on 16 vCPUs (Intel Xeon).", "PBEsol Fermi sheets at 295 K, with their orbits in a magnetic field, in our DFT code, in which at least one calculation stopped for want of memory: 52 s on 16 vCPUs (Intel Xeon).", "PBEsol Fermi sheets at 295 K, with their orbits in a magnetic field, in our DFT code (16 atoms): 28 s on 16 vCPUs (Intel Xeon).", "PBEsol Fermi sheets at 0 K, with their orbits in a magnetic field, in our DFT code (16 atoms): 36 s on 16 vCPUs (Intel Xeon).", "LAK Fermi sheets at 295 K, with their orbits in a magnetic field, in our DFT code (16 atoms): 185 s on 16 vCPUs (AMD EPYC).", "LAK Fermi sheets at 0 K, with their orbits in a magnetic field, in our DFT code (16 atoms): 42 s on 16 vCPUs (Intel Xeon).", "HSE06 Fermi sheets at 295 K, with their orbits in a magnetic field, in our DFT code (16 atoms): 114 s on 16 vCPUs (AMD EPYC).", "HSE06 Fermi sheets at 0 K, with their orbits in a magnetic field, in our DFT code (16 atoms): 104 s on 16 vCPUs (AMD EPYC).", "r²SCAN with spin–orbit coupling Fermi sheets at 295 K, with their orbits in a magnetic field, in our DFT code (16 atoms): 175 s on 16 vCPUs (Intel Xeon).", "r²SCAN with spin–orbit coupling Fermi sheets at 0 K, with their orbits in a magnetic field, in our DFT code (16 atoms): 51 s on 16 vCPUs (Intel Xeon).", "r²SCAN Fermi sheets at 295 K, for the sum over their triangles, in our DFT code, 2 runs (16 atoms): 36 to 174 s each on 16 vCPUs (AMD EPYC, Intel Xeon).", "PBEsol Fermi sheets at 295 K, for the sum over their triangles, in our DFT code (16 atoms): 253 s on 16 vCPUs (Intel Xeon).", "LAK Fermi sheets at 295 K, for the sum over their triangles, in our DFT code (16 atoms): 108 s on 16 vCPUs (AMD EPYC).", "r²SCAN with spin–orbit coupling Fermi sheets at 295 K, for the sum over their triangles, in our DFT code (16 atoms): 145 s on 16 vCPUs (AMD EPYC)."]}